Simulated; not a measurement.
{"formula": "In2Sn2Se5", "space_group": "C2/m", "property": "infrared spectrum", "method": {"name": "r²SCAN+rVV10, from the harmonic vibrations at Γ and the Born charges, with the response to a field in r²SCAN", "program": "dft", "known_error": "In our tests of r²SCAN on 200 measured infrared and Raman lines of 41 crystals, half of the frequencies were within 1.6% and nine in ten within 7%, soft ones worst, but no intensity was compared with a measurement."}, "notes": ["By symmetry, the optical modes are 8Ag + 4Bg, seen in Raman spectra alone; and 4Au + 8Bu, seen in infrared spectra alone.", "Only a few kinds of bond are examined in naming a mode's motion, so it may also stretch others.", "The lines are at their harmonic, transverse frequencies. Stability away from Γ wasn't calculated. Intensities are areas, averaged over directions and for a mole of the formula as it's written. A relative one has the largest as 100, and is null where symmetry forbids the line. Brackets give the direction of the field that is absorbed. Only the main shares of the kinetic energy are given.", "The values leave out spin–orbit coupling."], "caution": "Some of these results are doubtful; see the notes after them.", "values": {"infrared_active_lines": 12, "strongest_line_cm-1": null}, "structure": {"cell": {"a": 18.473, "b": 4.16, "c": 6.776, "beta": 95.72}, "sites": [["In", "4i", 0.1352, 0, 0.8909], ["Sn", "4i", 0.4403, 0, 0.6651], ["Se", "2a", 0, 0, 0], ["Se", "4i", 0.1454, 0, 0.5214], ["Se", "4i", 0.3218, 0, 0.8949]], "relaxed_in": "r²SCAN+rVV10", "starting_structure": "a calculated one from the Alexandria database"}, "ground_state": {"method": "r²SCAN+rVV10", "program": "dft", "energy_above_hull_meV_per_atom": 63, "magnetic_order": "none"}, "notes_on_the_results": {"notes": ["In r²SCAN+rVV10 the gap is only 0.09 eV, under our limit of 0.1 eV, below which the response to a field may not be converged. So the spectrum's numbers are only as calculated, and none but the number of lines counts as a value.", "The second strongest line, at 230 cm⁻¹, is 98% as strong as the strongest, so a small error could make them change places.", "The Born charges, as means over directions and each element's atoms, are 3.25 for In, 3.43 for Sn and −2.67 for Se. A line's dipole needn't follow from the mean Born charges, since their principal values run from 1.76 to 4.41 for Sn and from −4.53 to −0.48 for Se.", "The highest longitudinal wave lies at 244 cm⁻¹.", "The remaining notes are on the crystal's structure and ground state.", "In r²SCAN+rVV10, a gap as narrow as this crystal's is often half the real one, or less."]}, "run_times": {"this_property": ["r²SCAN+rVV10 finite-difference Γ-point phonons with their ground state, 2 runs (9 atoms): 2.4 min (144 k-points) and 11 min (756 k-points) on 16 vCPUs (Intel Xeon).", "r²SCAN DFPT permittivity and Born charges with their ground state (9 atoms, 144 k-points, 864-point k-mesh for the density and further k-points of its own for the field's response): 3.4 min on 16 vCPUs (Intel Xeon).", "Together these used 4.5 vCPU-hours."]}}